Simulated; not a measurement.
{"formula": "Sr2Cu4Al5", "space_group": "Fmmm", "property": "Bader charges", "method": {"name": "r²SCAN, with Bader's analysis of the density", "program": "our DFT code", "known_error": "In our tests on over 100 crystals, our DFT code's and VASP's mean charges of an element differed by 0.01 e in the median, and by about 0.3 e at most, in perchlorates, where our DFT code's match a calculation with all the electrons."}, "notes": ["Sites are numbered by element in the order of the structure's list, and are given only where an element's atoms differ by 0.05 e or more.", "A Bader charge is not an oxidation state: in a salt it's usually smaller, and in an alloy it also counts how the atoms share the space.", "Our own script averages the atoms' charges, and gives any maximum of the density on a bond between two like atoms of a non-metal or metalloid to those atoms.", "Electrons between the atoms, as in an electride, count as an atom's unless the density has a maximum there."], "structure": {"cell": {"a": 5.419, "b": 9.903, "c": 15.587}, "sites": [["Sr", "8i", 0, 0, 0.3632], ["Cu", "16m", 0, 0.1636, 0.128], ["Al", "4a", 0, 0, 0], ["Al", "8e", 0.25, 0.25, 0], ["Al", "8f", 0.25, 0.25, 0.25]], "relaxed_in": "r²SCAN", "starting_structure": "a calculated one from the Alexandria database"}, "values": {"mean_charges_e": {"Sr": 1.33, "Cu": -1.59, "Al": 0.74}, "charges_of_unlike_sites_e": {"Al1": 0.56, "Al2": 0.61, "Al3": 0.95}, "mean_basin_volumes_Å3": {"Sr": 18.9, "Cu": 24.0, "Al": 15.1}}, "ground_state": {"method": "r²SCAN", "program": "our DFT code", "energy_above_hull_meV_per_atom": 91, "magnetic_order": "none"}, "run_times": {"this_property": ["Our DFT code, r²SCAN single point with Bader charges (11 atoms, 480 k-points): 11 s on 16 vCPUs (AMD EPYC)."]}}